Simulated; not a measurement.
{"formula": "Rb2WI2Cl4", "space_group": "I4/mmm", "property": "magnetic ground state among collinear orders", "method": {"name": "r²SCAN+U+rVV10 (U = 3 eV on W)", "program": "dft", "known_error": "On oxides and halides with a U in our tests, it told rightly whether a magnet has a net moment or is an antiferromagnet in 158 of 184, missed measured ordered moments by 0.3 μB on average, and gave an order to 10 of 11 that really have none. Its competing phases and elements may have used any of our builds. Put on one zero, their energies agreed within 0.13 meV per atom in nine of ten, but about one magnetic run in fifty ended in another state."}, "notes": ["The moments are spins alone, and a site's is that within a sphere whose radius is about 0.4 of its atom's shortest bond. That holds only a third to three quarters of a 4d or 5d ion's spin.", "The values with spin–orbit coupling rest on a further run, with no atom moved and the spins started along c. All the others leave it out.", "The magnetic orders were compared without spin–orbit coupling, which is strong on W, and can change which is lowest."], "caution": "Some of these results are doubtful; see the notes after them.", "values": {"magnetic_order": "antiferromagnetic", "kind_of_order_is_decided_in_this_method": true, "net_moment_μB_per_formula_unit": 0.0, "site_moments_μB": {"W": [1.25, -1.25]}, "with_spin_orbit": {"sizes_of_spin_moments_μB": {"W": 1.22}}, "without_it_on_the_same_k_points": {"sizes_of_spin_moments_μB": {"W": 1.25}}, "list_of_orders": [{"order": "the ground state's order (spins opposed in none of the W–W pairs at 7.38 Å and all at 7.49 Å)", "energy_meV_per_magnetic_atom": -7.0}, {"order": "spins opposed in half of the W–W pairs at 7.38 Å and half at 7.49 Å", "energy_meV_per_magnetic_atom": -3.7}, {"order": "spins opposed in all of the W–W pairs at 7.38 Å and half at 7.49 Å", "energy_meV_per_magnetic_atom": -3.6}, {"order": "parallel spins", "energy_meV_per_magnetic_atom": 0}]}, "structure": {"cell": {"a": 7.385, "c": 10.744}, "sites": [["Rb", "4d", 0, 0.5, 0.25], ["W", "2a", 0, 0, 0], ["I", "4e", 0, 0, 0.2604], ["Cl", "8h", 0.2282, 0.2282, 0]], "relaxed_in": "r²SCAN+U+rVV10 (U = 3 eV on W)", "starting_structure": "a calculated one from the Alexandria database"}, "ground_state": {"method": "r²SCAN+U+rVV10", "program": "dft", "energy_above_hull_meV_per_atom": 17}, "notes_on_the_results": {"notes": ["By their coarse meshes of k-points, the list's energies can be several meV off.", "Spins are parallel out to 7.38 Å, and opposed in all of the W–W pairs at 7.49 Å and in none at 10.44 Å. The spins form alternating (001) layers, 5.4 Å apart. With its spins parallel, the net moment is 2.00 μB per formula unit, which counts the spin outside the spheres too.", "This is the lowest state found from five collinear starts. The list's distances and energies, per W, are from rougher runs with fewer k-points, on the structure relaxed from parallel spins. With the full k-points, and relaxed only where that promised a gain, this state lies 7.0 meV per W below parallel spins. Relaxing this order promised next to no gain, so its structure is the one to which the parallel start relaxed. The list leaves out the state without moments, which lies at +1710.", "The electrons with a U may settle in several states, and this is the lowest that a search found in this cell.", "The gap in r²SCAN+U+rVV10 may be too narrow, but a U on Mo or W can also open a gap in a crystal that is really a metal."]}}